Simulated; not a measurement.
{"formula": "NiRh2S4", "space_group": "Imma", "property": "magnetic ground state among collinear orders", "method": {"name": "r²SCAN", "program": "dft", "known_error": "On metals of V to Ni other than oxides and halides in our tests, it told rightly whether a magnet has a net moment or is an antiferromagnet in 82 of 96, made strong magnets' net moments 14% too large on average, and gave moments to 13 of 22 that have no magnetic order. Its competing phases and elements may have used any of our builds. Put on one zero, their energies agreed within 0.13 meV per atom in nine of ten, but about one magnetic run in fifty ended in another state."}, "values": {"magnetic_order": "none", "kind_of_order_is_decided_in_this_method": true, "net_moment_μB_per_formula_unit": 0.0}, "structure": {"cell": {"a": 6.806, "b": 6.888, "c": 9.663}, "sites": [["Ni", "4c", 0.25, 0.25, 0.25], ["Rh", "4a", 0, 0, 0], ["Rh", "4e", 0, 0.25, 0.6273], ["S", "8h", 0, 0.0221, 0.2442], ["S", "8i", 0.2343, 0.25, 0.0133]], "relaxed_in": "r²SCAN", "starting_structure": "a calculated one from the Alexandria database"}, "ground_state": {"method": "r²SCAN", "program": "dft", "energy_above_hull_meV_per_atom": 79}, "notes_on_the_results": {"notes": ["The crystal lies 79 meV per atom above another structure of this formula, one from the Materials Project in space group Fd-3m.", "No lower state came from starting with parallel or opposed spins."]}}